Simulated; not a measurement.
{"formula": "Al2B24C", "space_group": "Pnn2", "property": "band gap", "method": {"name": "HSE06, without phonons or spin–orbit coupling", "program": "dft", "known_error": "In our tests HSE06 closed several narrow gaps, of up to 0.3 eV, and an optical one of 0.75 eV. A zero can also be false where the real crystal has a lower symmetry."}, "values": {"band_gap_eV": 0.0}, "structure": {"cell": {"a": 8.886, "b": 8.892, "c": 5.089}, "sites": [["Al", "2a", 0, 0, 0], ["Al", "2b", 0, 0.5, 0.3152], ["B", "4c", 0.0813, 0.2381, 0.9752], ["B", "4c", 0.0818, 0.3287, 0.6557], ["B", "4c", 0.0872, 0.7791, 0.1463], ["B", "4c", 0.0927, 0.6942, 0.4734], ["B", "4c", 0.12, 0.1327, 0.6816], ["B", "4c", 0.1253, 0.8871, 0.4401], ["B", "4c", 0.1749, 0.4234, 0.9602], ["B", "4c", 0.1886, 0.5981, 0.1441], ["B", "4c", 0.2287, 0.0954, 0.9739], ["B", "4c", 0.2311, 0.9264, 0.1455], ["B", "4c", 0.2416, 0.2554, 0.4732], ["B", "4c", 0.249, 0.766, 0.6458], ["C", "2a", 0, 0, 0.5728]], "relaxed_in": "r²SCAN", "starting_structure": "a guess, made by putting other elements into another crystal's structure, and relaxing or resizing it with learned potentials"}, "ground_state": {"method": "r²SCAN", "program": "dft", "energy_above_hull_meV_per_atom": 57, "band_gap_eV": 0.0, "magnetic_order": "none"}, "notes_on_the_results": {"notes": ["The remaining notes are on the crystal's structure and ground state.", "The crystal's relaxation began in space group Pc with 54 atoms in the primitive cell, and ended within 0.03 Å of the higher symmetry of space group Pnn2.", "The ground state's Fermi level lies about 0.7 eV above a gap of about 2.3 eV, with 4 electrons between them for every 54 atoms."]}, "run_times": {"this_property": ["HSE06 single point with band energies (54 atoms, 45 k-points, bands at 9 k-points): 5.8 min on 32 vCPUs (AMD EPYC)."]}}